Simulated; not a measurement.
{"formula": "Ba2LaCu2TaO8", "space_group": "P4/mmm", "property": "altermagnetism and spin splitting", "method": {"name": "r²SCAN", "program": "dft", "known_error": "Its classing of a given order agreed with a second analysis for all 137 antiferromagnets in our tests, so it is as sure as the calculated order and structure."}, "notes": ["The values leave out spin–orbit coupling.", "The remaining notes are on the crystal's structure and ground state.", "r²SCAN can choose the wrong magnetic order, or give one to a crystal that really has none."], "caution": "The crystal's structure or ground state is in some doubt; see the notes after the results.", "structure": {"cell": {"a": 3.967, "c": 12.09}, "sites": [["Ba", "2g", 0, 0, 0.3055], ["La", "1a", 0, 0, 0], ["Cu", "2h", 0.5, 0.5, 0.1445], ["Ta", "1d", 0.5, 0.5, 0.5], ["O", "2e", 0, 0.5, 0.5], ["O", "2h", 0.5, 0.5, 0.3376], ["O", "4i", 0, 0.5, 0.1302]], "relaxed_in": "r²SCAN", "starting_structure": "a calculated one from the Materials Project"}, "values": {"is_altermagnet": false, "largest_spin_moment_within_a_sphere_μB": 0.51}, "ground_state": {"method": "r²SCAN", "program": "dft", "energy_above_hull_meV_per_atom": 0, "magnetic_order": "antiferromagnetic"}, "notes_on_the_results": {"notes": ["In the calculated order, spins are opposed in all of the Cu–Cu pairs at 3.50 Å and in all at 3.97 Å. The real crystal's pattern can be another.", "It isn't an altermagnet, since a translation takes one spin's atoms to the other's, which makes the two spins' bands the same at every k-point. None of the orders that were searched is one.", "The remaining notes are on the crystal's structure and ground state.", "Without a U, the gap in r²SCAN of a compound with moments on an open d shell can be several times too narrow."]}}